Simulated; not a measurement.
{"formula": "Ba2MgWO6", "space_group": "Fm-3m", "property": "each d shell's own U and V, and the gap and moments with them", "method": {"name": "linear response for U and V, starting from the crystal as relaxed in r²SCAN", "program": "dft", "settings": {"element": "W"}, "run_in": "PBEsol+U+V", "as_run": ["The DFT code calculated U and V by linear response in PBEsol, without spin and with no atom moved, and repeated that until they were self-consistent."], "by_quantity": ["band gap: PBEsol with its own U and V"], "in_general": "U, the repulsion within a d shell, and V, that with the ligands' p shells, come from their occupations' response to shifted levels, self-consistently in PBEsol, on the ground state's structure and magnetic order. A U belongs to its functional and orbitals, here the 2+ ions'. Gaps missed measured ones by 0.7 eV on average. A 3d oxide's valence top can be falsely O p, as in LiCoO₂. The DFT code calculates the states, their responses and each U and V. Our own scripts take means, gaps and orbitals' shares from its outputs, and the middle of any V that it gives only as a range.", "caveats": ["U and V are calculated, but the orbitals on which they act were chosen here partly for giving gaps nearer to some measured ones, perhaps including this crystal's."]}, "notes": ["The DFT code calculated U and V by linear response in PBEsol, without spin and with no atom moved, and repeated that until they were self-consistent."], "values": {"mean_U_by_linear_response_in_eV": 3.91, "mean_V_to_the_ligands_by_linear_response_in_eV": 1.36, "band_gap_by_PBEsol+U+V_in_eV": 3.66, "largest_moment_of_an_atom_by_PBEsol+U+V_in_μB": 0, "d_share_of_the_valence-band_top_by_PBEsol+U+V_in_%": 0}, "structure": {"cell": {"a": 8.113}, "sites": [["Ba", "8c", 0.25, 0.25, 0.25], ["Mg", "4a", 0, 0, 0], ["W", "4b", 0.5, 0.5, 0.5], ["O", "24e", 0.262, 0, 0]], "relaxed_in": "r²SCAN", "starting_structure": "a measured one from the Crystallography Open Database"}, "notes_on_the_results": {"notes": ["U: W 3.91 eV. V: W–O 1.36 eV at 1.93 Å.", "Raising the d levels of one W atom drives electrons out of its shell at 0.417 per eV with the potential held, and at 0.171 once the other electrons have responded. U is roughly the difference of those two rates' reciprocals.", "Occupations of the natural d orbitals, out of 1: W, 3.60 electrons, 0.39 × 2, 0.34 × 3 of each spin.", "Band gap: U and V give 3.66 eV, the same U alone gives 3.07 eV, and plain PBEsol gives 2.89 eV.", "Within 0.3 eV of the k-mesh's band edges, the valence band is 99% O p, and the conduction band 65% W d, 17% O p and 19% other orbitals. Here d is counted on the 2+ ions' orbitals, and the other orbitals are all the rest, such as s bands and the other cations' empty shells."]}, "run_times": {"this_calculation": ["PBEsol+U+V self-consistent Hubbard parameters by DFPT with ground states and bands (10 atoms, 2×2×2 k-mesh, 16-point q-mesh): 59 s on 4 vCPUs (AMD EPYC)."]}}